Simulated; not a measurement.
{"formula": "V4ZnInC2", "space_group": "P-6m2", "property": "plasma frequency and Fermi velocity", "method": {"name": "r²SCAN", "program": "The DFT code and BoltzTraP2 26.3.1", "known_error": "In our tests on 28 metals, its plasma frequencies missed the measured ones by 13% in the median and were mostly too high, most of all in the magnets Fe and FeSn, at 1.7 and 2.6 times the measured."}, "notes": ["BoltzTraP2 interpolated the bands from 2728 irreducible k-points. The sums over the Fermi surface are at 300 K, without spin–orbit coupling. The plasma frequency is Drude's, unscreened. All electrons are taken to have one mean free path λ, which isn't calculated. Correlations that make electrons heavier are left out."], "structure": {"cell": {"a": 2.957, "c": 13.242}, "sites": [["V", "2g", 0, 0, 0.3224], ["V", "2h", "1/3", "2/3", 0.1614], ["Zn", "1a", 0, 0, 0], ["In", "1d", "1/3", "2/3", 0.5], ["C", "2i", "2/3", "1/3", 0.241]], "relaxed_in": "r²SCAN", "starting_structure": "a calculated one from the Open Quantum Materials Database"}, "values": {"plasma_frequency_eV": 2.76, "rms_fermi_velocity_1e5_m_per_s": 2.84, "resistivity_times_mean_free_path_1e-16_ohm_m2": 19.9, "lowest_plasma_frequency_eV": 2.44, "highest_plasma_frequency_eV": 2.9, "resistivity_times_mean_free_path_along_best_axis_1e-16_ohm_m2": 17.9, "resistivity_times_mean_free_path_along_worst_axis_1e-16_ohm_m2": 25.8}, "ground_state": {"method": "r²SCAN", "program": "dft", "energy_above_hull_meV_per_atom": 9, "magnetic_order": "none"}, "notes_on_the_results": {"notes": ["The plasma frequency is 2.90 eV in the ab plane and 2.44 along c, with a root mean square of 2.76. On their own k-mesh, these sums have 0.45 states per eV and atom at the Fermi level.", "The resistivity times λ is 17.9 × 10⁻¹⁶ Ω m² in the ab plane and 25.8 along c, with a harmonic mean of 19.9."]}, "run_times": {"this_property": ["r²SCAN single point with band energies, 2 runs (8 atoms, 507 k-points): 15 s (bands at 90 k-points) and 18 s (bands at 156 k-points) on 4 vCPUs (AMD EPYC).", "r²SCAN single point with band energies, 8 runs (8 atoms, 507 k-points): from 10 s (bands at 320 k-points) to 19 s (bands at 1,364 k-points) on 16 vCPUs (AMD EPYC), summing to 1.8 min.", "BoltzTraP2, band interpolation and Boltzmann transport, 5 runs (8 atoms, 7 bands): from 2 s (90 irreducible k-points) to 67 s (2,728 irreducible k-points) on 4 vCPUs (AMD EPYC), summing to 87 s.", "Together these used 37 vCPU-minutes."]}}